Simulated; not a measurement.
{"formula": "Cd(BrO3)2·2H2O", "space_group": "P2_12_12_1", "property": "Bader charges", "method": {"name": "r²SCAN+rVV10, with Bader's analysis of the density", "program": "our DFT code", "known_error": "In our tests on over 100 crystals, our DFT code's and VASP's mean charges of an element differed by 0.01 e in the median, and by about 0.3 e at most, in perchlorates, where our DFT code's match a calculation with all the electrons."}, "notes": ["Sites are numbered by element in the order of the structure's list, and are given only where an element's atoms differ by 0.05 e or more.", "A Bader charge is not an oxidation state: in a salt it's usually smaller, and in an alloy it also counts how the atoms share the space.", "Our own script averages the atoms' charges, and gives any maximum of the density on a bond between two like atoms of a non-metal or metalloid to those atoms.", "The remaining notes are on the crystal's structure and ground state.", "The gap in r²SCAN+rVV10 is typically 20 to 30% too narrow, by our tests."], "caution": "The crystal's structure or ground state is in some doubt; see the notes after the results.", "values": {"mean_charges_e": {"Cd": 1.45, "H": 0.63, "Br": 2.14, "O": -1.03}, "charges_of_unlike_sites_e": {"O1": -0.97, "O2": -0.95, "O3": -0.97, "O4": -0.98, "O5": -0.97, "O6": -0.98, "O7": -1.22, "O8": -1.22}, "mean_basin_volumes_Å3": {"Cd": 13.8, "H": 1.9, "Br": 13.3, "O": 15.3}}, "structure": {"cell": {"a": 6.038, "b": 9.138, "c": 12.322}, "sites": [["Cd", "4a", 0.0626, 0.0785, 0.283], ["H", "4a", 0.1451, 0.4735, 0.6155], ["H", "4a", 0.1391, 0.9154, 0.0999], ["H", "4a", 0.2407, 0.9346, 0.5803], ["H", "4a", 0.3025, 0.5911, 0.5746], ["Br", "4a", 0.1737, 0.6499, 0.8848], ["Br", "4a", 0.2043, 0.2114, 0.8863], ["O", "4a", 0.0756, 0.7883, 0.3034], ["O", "4a", 0.1099, 0.7566, 0.7798], ["O", "4a", 0.0882, 0.2701, 0.4236], ["O", "4a", 0.19, 0.7646, 0.51], ["O", "4a", 0.1539, 0.0312, 0.8859], ["O", "4a", 0.2454, 0.5086, 0.3313], ["O", "4a", 0.2981, 0.4864, 0.5913], ["O", "4a", 0.2414, -0.0144, 0.1327]], "relaxed_in": "r²SCAN+rVV10", "starting_structure": "a calculated one from the Materials Project"}, "ground_state": {"method": "r²SCAN+rVV10", "program": "our DFT code", "energy_above_hull_meV_per_atom": 99, "magnetic_order": "none"}, "notes_on_the_results": {"notes": ["The remaining notes are on the crystal's structure and ground state.", "The crystal's relaxation moved far from the starting structure."]}, "run_times": {"this_property": ["Our DFT code, r²SCAN+rVV10 single point with Bader charges (60 atoms, 60 k-points): 46 s on 16 vCPUs (AMD EPYC)."]}}